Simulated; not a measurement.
{"formula": "In4As3P", "space_group": "P-43m", "property": "point defect", "of": {"defect": "P vacancy"}, "method": {"name": "r²SCAN+rVV10 supercell at one k-point, searched from several starting structures in PBEsol, corrected for its size, and set against HSE06's band edges, with the energies of the states that are stable or nearly so from a larger supercell of 96 atoms", "program": "VASP 6.6.1, with our DFT code for the band edges and the permittivity, and pydefect 0.10.1 for the correction", "known_error": "Seven anion vacancies' levels were 0.6 eV from measured ones on average; formation energies were 0.5 eV off for Schottky and Frenkel pairs, nearly all in halides, and a like calculation of neutral oxygen vacancies was 0.8 eV off; those tests had no larger supercell."}, "notes": ["Charges from +3 to −3 were calculated, in a supercell of 48 atoms whose images lie 10.4 Å apart. There, at one mean-value k-point, away from Γ, VASP relaxed 19 defect structures with PBEsol, and then, with r²SCAN+rVV10, the best at each charge that the defect held. A relaxation stops, often at its first step in the second functional, once it is predicted to gain under 4 meV more in the first or 8 meV in the second, and that gain is counted. One that runs out of steps may have up to 50 meV left. The size correction (after Kumagai and Oba) uses a static permittivity of 13.9, from our DFT code's perturbation theory with r²SCAN. That functional gives this crystal a direct gap of only 0.37 eV, so the permittivity is a rough one, from a coarse k-mesh that avoids the points of high symmetry."], "caution": "Some of these results are doubtful; see the notes after them.", "values": {"host_band_gap_eV": 0.65, "stable_charges": [1, -1], "further_charges_may_be_stable": true, "transition_levels": [{"charges": "+1/-1", "above_valence_band_eV": 0.64, "below_conduction_band_eV": 0.01}], "formation_energy_with_fermi_level_at_valence_band_top_eV": {"+3": 1.53, "+2": 1.76, "+1": 1.5, "-1": 2.78, "-2": 4.19}, "formation_energy_with_fermi_level_in_mid_gap_eV": 1.83, "growth_for_these_energies": {"favours_the_defect": "most", "chemical_potentials_from_elements_at_0_K_eV": {"P": -0.7}, "in_equilibrium_with": ["elemental In", "solid InP from the Materials Project"]}, "opposite_growth": {"chemical_potentials_from_elements_at_0_K_eV": {"P": 0.0}, "in_equilibrium_with": ["elemental P"], "adds_to_formation_energy_eV": 0.71}}, "structure": {"cell": {"a": 6.032}, "sites": [["In", "4e", 0.246, 0.246, 0.246], ["As", "3c", 0, 0.5, 0.5], ["P", "1a", 0, 0, 0]], "relaxed_in": "r²SCAN+rVV10", "starting_structure": "an ordered model of a disordered alloy, made by putting other elements into a structure from the Materials Project or the Crystallography Open Database and relaxing it with the learned potential PET-OMat"}, "ground_state": {"method": "r²SCAN+rVV10", "program": "our DFT code", "energy_above_hull_meV_per_atom": 3, "magnetic_order": "none"}, "notes_on_the_results": {"notes": ["Aligned by the mean electrostatic potential, HSE06's valence-band top lies 0.16 eV below r²SCAN+rVV10's, and its conduction-band bottom 0.14 eV above r²SCAN+rVV10's, whose gap is 0.35 eV with the supercell's settings. Unless it is said below, a deep level stays put while those edges move, so its depth changes by that edge's shift.", "With r²SCAN+rVV10, VASP also relaxed the states that are stable or nearly so in a larger supercell, of 96 atoms whose images lie 14.8 Å apart, and corrected them likewise. That changed their energies by −0.04 eV at +3, −0.10 eV at +2, −0.10 eV at +1, −0.12 eV at 0 and −0.05 eV at −1. The results include those changes, while the structures and any other state's energy are the first cell's. Counting from the valence-band top, the first cell alone gave (+3/+1) at 0.01 eV; (+1/−1) at 0.61 eV.", "The level (+1/−1) takes more than one electron at once, but there the charge 0 lies 0.01 eV higher by a hydrogen-like estimate, so near that a negative U isn't shown.", "At a charge of +1, its 4 nearest In (at first 2.57 Å away) move by up to 0.6 Å outwards and 0.5 Å inwards. At a charge of −1, its 4 nearest In (at first 2.57 Å away) move about 0.35 Å inwards.", "At a charge of +3 it or the atoms near it can rearrange, but the best such structure that was found misses being stable by 0.03 eV where it comes nearest: its 4 nearest In (at first 2.57 Å away) move about 0.6 Å outwards.", "These energies put the crystal 3 meV per atom above its competing phases of other formulas, which is within the functional's error, so it is taken as level with them, which narrows the chemical potentials' range or fixes them.", "With the Fermi level at the valence-band top, the formation energy is 5.45 eV at a charge of −3. By these runs that charge is never stable, and in a larger cell the defect may not keep it.", "The level (+1/−1) lies so near the conduction-band bottom that the charge −1 may not be stable.", "Another form of this crystal is 1 meV per atom lower, so this one may be unstable to a distortion that this supercell can't hold.", "The remaining notes are on the crystal's structure and ground state.", "In r²SCAN+rVV10, a gap as narrow as this crystal's is often half the real one, or less."]}, "run_times": {"this_property": ["Our DFT code, r²SCAN single point, 2 runs (8 atoms): 6 s (54 k-points) and 9 s (256 k-points) on 4 vCPUs (AMD EPYC).", "Our DFT code, r²SCAN single point with band energies, 4 runs (8 atoms, 5×5×5 k-mesh): from 6 s (bands at 2 k-points) to 11 s (bands at 4 k-points) on 4 vCPUs (AMD EPYC), summing to 37 s.", "Our DFT code, HSE06 single point with band energies (8 atoms, 5×5×5 k-mesh, bands at 2 k-points): 53 s on 16 vCPUs (AMD EPYC).", "Our DFT code, r²SCAN DFPT permittivity and Born charges with their ground state (8 atoms, 54 k-points): 2.2 min on 4 vCPUs (AMD EPYC).", "Our DFT code, r²SCAN DFPT Γ-point phonons with their ground state (8 atoms, 54 k-points): 11 min on 4 vCPUs (AMD EPYC).", "pydefect, finite-size charge corrections, 29 runs: 1 to 2 s each on 4 vCPUs (AMD EPYC), summing to 57 s.", "Its runs, timed or not, include those on the perfect crystal, and any on an element, but not those behind its hull of competing phases."]}}